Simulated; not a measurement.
{"formula": "TlIn2AlF6", "space_group": "P-1", "property": "electric field gradients and quadrupole couplings", "method": {"name": "r²SCAN", "program": "dft", "known_error": "In our tests on 74 crystals, 83 quadrupole couplings of various elements lay typically 10% from the measured ones, and within 25% four times in five, though small ones can be far off."}, "notes": ["The gradients are for atoms at rest. Vzz is the tensor's principal value of largest size. A coupling is the size of eQVzz/h, for the isotope's tabulated quadrupole moment Q (Stone, IAEA, INDC(NDS)-0833, 2021). A site's number counts its element's sites in the structure's order.", "Spin–orbit coupling is left out, which can move the gradients at and beside Tl and In. In our tests it moved some heavy elements' by next to nothing, and Bi's in Bi₂Se₃ by over half.", "We haven't compared a gradient at Tl with measurement, so the known error doesn't cover it.", "The remaining notes are on the crystal's structure and ground state.", "Without spin–orbit coupling, the gap in r²SCAN of a halide of Tl or Pb is typically about 10% too narrow.", "With spin–orbit coupling a gap in r²SCAN is usually too narrow, so it needn't be nearer the real one than the gap without."], "caution": "Some of these results are doubtful; see the notes after them.", "values": {"sites": {"Tl": {"Vzz_1e21_V_per_m2": -11.3, "asymmetry": 0.09}, "In": {"Vzz_1e21_V_per_m2": -5.99, "asymmetry": 0.73, "isotope": "115In", "quadrupole_coupling_size_MHz": 112, "highest_NQR_line_MHz": 17.8}, "Al": {"Vzz_1e21_V_per_m2": -1.17, "asymmetry": 0.71, "Vzz_axis": "towards a neighbouring F", "isotope": "27Al", "quadrupole_coupling_size_MHz": 4.14, "highest_NQR_line_MHz": 1.15}, "F1": {"Vzz_1e21_V_per_m2": 4.19, "asymmetry": 0.91}, "F2": {"Vzz_1e21_V_per_m2": 4.97, "asymmetry": 0.49}, "F3": {"Vzz_1e21_V_per_m2": 5.85, "asymmetry": 0.46}}}, "structure": {"cell": {"a": 5.523, "b": 5.573, "c": 6.704, "alpha": 71.84, "beta": 70.37, "gamma": 62.24}, "sites": [["Tl", "1a", 0, 0, 0], ["In", "2i", 0.2368, 0.2424, 0.2792], ["Al", "1h", 0.5, 0.5, 0.5], ["F", "2i", 0.2206, 0.3699, 0.6091], ["F", "2i", 0.2578, 0.8318, 0.5782], ["F", "2i", 0.3985, 0.6159, 0.2484]], "relaxed_in": "r²SCAN", "starting_structure": "a calculated one from the Alexandria database"}, "ground_state": {"method": "r²SCAN", "program": "dft", "energy_above_hull_meV_per_atom": 49, "magnetic_order": "none"}, "notes_on_the_results": {"notes": ["By Löwdin's projections, Al's p orbital along the axis of Vzz holds 0.38 electrons, and the two across it 0.38 each on average. These counts move charge from anions to cations, so they compare only between sites with like neighbours, and to about 0.03 electron. In our tests an imbalance of under 0.2 electron followed the gradient poorly.", "Where the asymmetry is near 1, Vzz's sign and axis say little.", "The remaining notes are on the crystal's structure and ground state.", "The crystal's relaxation moved far from the starting structure."]}, "run_times": {"this_property": ["r²SCAN single point with electric field gradients (10 atoms, 245 k-points): 7 s on 16 vCPUs (Intel Xeon).", "r²SCAN single point (10 atoms, 245 k-points): 9 s on 16 vCPUs (AMD EPYC).", "Together these used 4.3 vCPU-minutes."]}}